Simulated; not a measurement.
{"formula": "La6InGe2S14", "space_group": "P3", "property": "relaxed structure and formation energy", "method": {"name": "r²SCAN", "program": "dft", "known_error": "On compounds other than oxides and halides in our tests, it missed measured formation enthalpies by 0.06 eV per atom and volumes by 1.6% on average. Its competing phases and elements may have used any of our builds. Put on one zero, their energies agreed within 0.13 meV per atom in nine of ten, but about one magnetic run in fifty ended in another state."}, "notes": ["A learned potential took the relaxation's first steps, and DFT finished it. No distortion of lower symmetry was looked for, except any that an order of spins or orbitals brings, so the crystal may be unstable against one.", "The hull is built from a list of measured and predicted phases of these elements, in the same method. Most of those were relaxed by a learned potential and then loosely by DFT, which in a few left the potential's cell as it was.", "The states at the Fermi level are averaged over about 0.1 eV.", "A label such as La1 counts that element's sites, in the structure's order.", "Our list of phases has no other structure of this formula, so none was compared."], "caution": "Some of these results are doubtful; see the notes after them.", "structure": {"cell": {"a": 10.357, "c": 5.97}, "sites": [["La", "3d", 0.1343, 0.3678, 0], ["La", "3d", 0.3624, 0.2324, 0.4851], ["In", "1a", 0, 0, 0.7668], ["Ge", "1b", "1/3", "2/3", 0.4248], ["Ge", "1c", "2/3", "1/3", 0.902], ["S", "1b", "1/3", "2/3", 0.8075], ["S", "1c", "2/3", "1/3", 0.2707], ["S", "3d", 0.0906, 0.2472, 0.5286], ["S", "3d", 0.1004, 0.5834, 0.2665], ["S", "3d", 0.2474, 0.1585, 1.0004], ["S", "3d", 0.5225, 0.1081, 0.7548]], "relaxed_in": "r²SCAN", "before_relaxation": {"source": "a guess, made by putting other elements into another crystal's structure, and relaxing or resizing it with learned potentials", "space_group": "P3", "cell": {"a": 10.453, "c": 5.854}, "sites": [["La", "3d", 0.1218, 0.3608, 0], ["La", "3d", 0.3605, 0.2359, 0.4892], ["In", "1a", 0, 0, 0.7565], ["Ge", "1b", "1/3", "2/3", 0.4157], ["Ge", "1c", "2/3", "1/3", 0.9042], ["S", "1b", "1/3", "2/3", 0.789], ["S", "1c", "2/3", "1/3", 0.2783], ["S", "3d", 0.0858, 0.2467, 0.5201], ["S", "3d", 0.1102, 0.5917, 0.2647], ["S", "3d", 0.2461, 0.1644, 0.9936], ["S", "3d", 0.5208, 0.1096, 0.7563]]}}, "values": {"formation_energy_eV_per_atom": -1.827, "energy_above_hull_meV_per_atom": 42, "cohesive_energy_eV_per_atom": 5.09, "band_gap_eV": 0.0, "states_at_fermi_level_per_eV_per_atom": 0.17, "unenhanced_sommerfeld_coefficient_mJ_per_K2_per_mol_of_atoms": 0.41, "density_g_per_cm3": 4.62, "volume_Å3_per_atom": 24.11, "magnetic_order": "none", "dimensions_of_bonding": 3, "is_polar": true, "nearest_neighbours_Å": {"Ge–S": 2.2, "In–S": 2.65, "La–S": 2.9}, "neighbours": {"La1 and La2": "8 S at 2.90 to 3.34 Å", "In": "6 S (3 at 2.65 and 3 at 2.66 Å) [InS₆ octahedron, angles 85 to 95°]", "Ge1": "4 S (1 at 2.28 and 3 at 2.32 Å) [GeS₄ tetrahedron, angles 105 to 114°]", "Ge2": "4 S (1 at 2.20 and 3 at 2.23 Å) [GeS₄ tetrahedron, angles 105 to 113°]", "S1, S2, S4 and S6": "1 Ge at 2.20 to 2.32 Å and 3 La at 2.90 to 3.15 Å", "S3 and S5": "1 In at 2.65 to 2.66 Å and 4 La at 2.91 to 3.34 Å"}, "shortest_distances_of_other_pairs_Å": {"La–In": 3.62, "La–Ge": 3.73}, "lowest_mixture_of_other_formulas": [{"formula": "La9InGe3S21", "space_group": "R3", "share_of_atoms": 0.862, "formation_energy_eV_per_atom": -1.887, "structure_is_by_analogy": true}, {"formula": "La3InS6", "space_group": "P2_12_12", "share_of_atoms": 0.091, "formation_energy_eV_per_atom": -2.094, "structure_is_from": "the Materials Project"}, {"formula": "La3In5S12", "space_group": "Ia-3d", "share_of_atoms": 0.036, "formation_energy_eV_per_atom": -1.434, "structure_is_from": "Alexandria"}, {"formula": "Ge", "share_of_atoms": 0.011}], "energy_above_that_mixture_meV_per_atom": 42}, "notes_on_the_results": {"notes": ["Through its 8 S, each La shares faces with 2 La and 1 In, edges with 4 La and 1 Ge, and corners with 6 La, 1 In and 2 Ge. Through its 6 S, In shares faces with 6 La, and corners with 6 La. Through its 4 S, each Ge shares edges with 3 La, and corners with 6 La.", "The formation energy is relative to double hcp La, tetragonal In, diamond Ge and orthorhombic S₈.", "No lower state came from starting with parallel spins.", "Its Fermi level lies about 0.2 eV above a gap of about 2.1 eV, with 1 electron between them for every 23 atoms. A functional without exact exchange, or a high symmetry, can spread out a carrier that the real crystal traps."]}, "run_times": {"relaxation_and_ground_state": ["The learned potential PET-MAD, first guess at the structure, which DFT may not use (23 atoms): 15 s on 4 vCPUs (AMD EPYC).", "r²SCAN single point (23 atoms, 24 k-points, spin-polarised): 29 s on 4 vCPUs (AMD EPYC).", "r²SCAN single point, 4 runs (23 atoms): from 9 s (72 k-points, light settings) to 25 s (72 k-points, spin-polarised, light settings) on 16 vCPUs (AMD EPYC), summing to 74 s.", "r²SCAN relaxation (23 atoms, 112 k-points, 9 steps): 59 s on 16 vCPUs (AMD EPYC).", "r²SCAN single point with band energies (23 atoms, 112 k-points, bands at 108 k-points): 67 s on 16 vCPUs (AMD EPYC).", "Together these used 56 vCPU-minutes."]}}